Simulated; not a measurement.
{"formula": "HgPbP14", "space_group": "Pnma", "property": "point defect", "of": {"defect": "N on P's site", "site": ["P", "4c", 0.0887, 0.25, 0.3936]}, "method": {"name": "r²SCAN supercell at one k-point, searched from several starting structures in PBEsol, corrected for its size, and set against HSE06's band edges", "program": "VASP 6.6.1, with our DFT code for the band edges and the permittivity, and pydefect 0.10.1 for the correction"}, "notes": ["The band edges are HSE06's, by our DFT code, 2.0 eV apart. Aligned by the mean electrostatic potential, HSE06's valence-band top lies 0.27 eV below r²SCAN's, and its conduction-band bottom 0.19 eV above r²SCAN's, whose gap is 1.59 eV with the supercell's settings. These values leave out spin–orbit coupling, which narrows the ground state's gap by 0.03 eV. Unless it is said below, a deep level stays put while those edges move, so its depth changes by that edge's shift.", "An electron that might trap itself beside it wasn't sought. Only the nearest neighbours are listed, so longer bonds may be left out."], "caution": "Some of these results are doubtful; see the notes after them.", "structure": {"cell": {"a": 13.229, "b": 9.874, "c": 11.041}, "sites": [["Hg", "4c", 0.1851, 0.25, -0.0004], ["Pb", "4c", 0.3256, 0.25, 0.5917], ["P", "4c", 0.0279, 0.25, 0.8395], ["P", "4c", 0.0887, 0.25, 0.3936], ["P", "4c", 0.3276, 0.25, 0.8464], ["P", "4c", 0.4502, 0.25, 0.2233], ["P", "8d", 0.0249, 0.5766, 0.8472], ["P", "8d", 0.0799, 0.5784, 0.4107], ["P", "8d", 0.0598, 0.0831, 0.7128], ["P", "8d", 0.1387, 0.0484, 0.1357], ["P", "8d", 0.1788, 0.0771, 0.326]], "relaxed_in": "r²SCAN", "starting_structure": "a measured one from the Crystallography Open Database"}, "values": {"stable_charges": null, "transition_levels": null, "formation_energy_with_fermi_level_at_valence_band_top_eV": null, "formation_energy_with_fermi_level_in_mid_gap_eV": null}, "ground_state": {"method": "r²SCAN", "program": "our DFT code", "energy_above_hull_meV_per_atom": 0, "magnetic_order": "none"}, "notes_on_the_results": {"notes": ["Charges from +2 to −2 were calculated, in a supercell of 64 atoms whose images lie 9.9 Å apart. There, at one mean-value k-point, away from Γ, VASP relaxed 18 defect structures with PBEsol, and then, with r²SCAN, the best at each charge that the defect held. A relaxation stops, often at its first step in the second functional, once it is predicted to gain under 4 meV more in the first or 8 meV in the second, and that gain is counted. One that runs out of steps may have up to 50 meV left. The size correction (after Kumagai and Oba) uses a static permittivity of 11.0 to 18.9 by axis. Of three sites it is on the one that is lowest at a charge of 0, by 0.03 and 0.35 eV in PBEsol. Its other charges were started only there, and on another site its levels may differ. Of the nine sites that P has, only three were calculated.", "The defect's levels aren't settled, since at a charge of +2 the whole cell rearranged. Started from the same rearrangement, the perfect supercell gains nothing that matters in PBEsol, so the rearrangement is the defect's own, and reaches too far for this cell.", "The study goes on without counting those runs of the defect, so none of the numbers below is settled. As the Fermi level rises through the gap, the defect's charge goes from 0 to −2. (0/−2) isn't settled: at a charge of −1, no state was found that holds its hole, but with a calculated band mass of 1 free-electron masses that would be bound too tightly for a hydrogen-like model. Whatever that state's energy, the charges 0 and −2 cross 1.94 eV above the valence-band top and 0.10 eV below the conduction-band bottom. The charge of 0 may not be stable at all, since the state at a charge of −1 may lie lower.", "At a charge of 0, it has 3 P at 1.77 Å, where P had 3 P at 2.21 to 2.24 Å, and lies 0.6 Å off the site. At a charge of −2, it has 2 P at 1.63 Å, where P had 3 P at 2.21 to 2.24 Å (of which 1 P is now 3.22 Å away), and lies 0.7 Å off the site, and one P atom has moved 0.7 Å towards the defect's site.", "Formation energy, not settled: 1.48 eV with the Fermi level in mid-gap (1.48 eV at the valence-band top and 1.29 eV at the conduction-band bottom), under the conditions of growth that favour the defect most, with chemical potentials, counted from the elements at 0 K, of −1.03 eV for N and −0.07 eV for P, in equilibrium with elemental Hg, N₂ gas at 1000 K and 1 bar and elemental Pb.", "At a charge of +2 at least one starting structure didn't settle, or rearranged the whole cell, and is left out.", "These further numbers aren't settled. Another state at a charge of +2 isn't counted, since the whole cell rearranged. If it is counted, then by r²SCAN's own states, at +2, +1, 0 and −2, the uncounted state at a charge of +2 misses being stable by 0.17 eV. A carrier in a wide orbital is counted from its band edge there, and moves with it from r²SCAN to HSE06. The energy of so spread a hole depends on the cell. At its one k-point, the perfect crystal's highest filled level lies 0.13 eV below the valence-band top. With a calculated band mass of 1 free-electron masses, a hydrogen-like model would bind the hole at a charge of −1 by roughly 0.3 eV, though it doesn't hold for so tight an orbit.", "The remaining notes are on the crystal's structure and ground state.", "The crystal's relaxation moved far from the starting structure.", "Its volume ends 6% larger than in the measured structure from which it began, which is beyond the usual error.", "Spin–orbit coupling narrows the gap in r²SCAN little, if at all. In our tests on such compounds of Pb, Bi or Po, that gap was typically 20 to 30% narrower than HSE06's, which may itself be too wide."], "on_the_method": {"known_error": "This sort of defect wasn't checked systematically, but donors' levels deeper than 0.1 eV were 0.4 eV from measured ones on average, and anion vacancies' 0.6 eV; formation energies were 0.5 eV off for Schottky and Frenkel pairs, nearly all in halides, and a like calculation of neutral oxygen vacancies was 0.8 eV off."}}, "run_times": {"this_property": ["Our DFT code, r²SCAN single point (64 atoms, 8 k-points): 16 s on 16 vCPUs (AMD EPYC).", "Our DFT code, HSE06 single point with band energies (64 atoms, 4 k-points, bands at 2 k-points): 8.0 min on 32 vCPUs (AMD EPYC).", "Our DFT code, r²SCAN single point with band energies (64 atoms, 3×3×3 k-mesh, bands at 4 k-points): 22 s on 16 vCPUs (AMD EPYC).", "Our DFT code, r²SCAN DFPT Γ-point phonons, permittivity and Born charges with their ground state (64 atoms, 18 k-points, further k-points of its own for the field's response): 14 min on 16 vCPUs (AMD EPYC).", "pydefect, finite-size charge corrections, 17 runs: 2 to 3 s each on 4 vCPUs (AMD EPYC), summing to 41 s.", "Its runs, timed or not, include those on the perfect crystal, and any on an element, but not those behind its hull of competing phases."]}}